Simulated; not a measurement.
{"formula": "MgCdSe2", "space_group": "P-4m2", "property": "point defect", "of": {"defect": "interstitial H"}, "method": {"name": "HSE06 supercell at one k-point, with the atoms held where r²SCAN+rVV10 left them after a search in PBEsol, and corrected for its size", "program": "VASP 6.6.1, with our DFT code for the band gap and the permittivities, and pydefect 0.10.1 for the correction", "known_error": "Hydrogen's levels were 0.09 eV from measured ones on average in eight semiconductors."}, "notes": ["Charges from +1 to −1 were calculated, in a supercell of 48 atoms whose images lie 11.3 Å apart. There, at one k-point, VASP relaxed ten defect structures with PBEsol, and then, with r²SCAN+rVV10, the best at each charge that the defect held. A relaxation stops, often at its first step in the second functional, once it is predicted to gain under 4 meV more in the first or 8 meV in the second, and that gain is counted. One that runs out of steps may have up to 50 meV left. The size correction (after Kumagai and Oba) uses a static permittivity of 7.9 to 8.1 by axis.", "Only a few of its possible places were calculated, so a lower one may have been missed. Only the nearest neighbours are listed, so longer bonds may be left out.", "The remaining notes are on the crystal's structure and ground state.", "The gap in r²SCAN+rVV10 is typically 20 to 30% too narrow, by our tests."], "caution": "Some of these results are doubtful; see the notes after them.", "structure": {"cell": {"a": 4.259, "c": 5.991}, "sites": [["Mg", "1a", 0, 0, 0], ["Cd", "1c", 0.5, 0.5, 0.5], ["Se", "2g", 0, 0.5, 0.2388]], "relaxed_in": "r²SCAN+rVV10", "starting_structure": "a calculated one, made by putting other elements into a structure from the Materials Project or the Crystallography Open Database and relaxing it with the learned potential PET-OMat"}, "values": {"host_band_gap_eV": 2.49, "stable_charges": [1, -1], "transition_levels": [{"charges": "+1/-1", "above_valence_band_eV": 1.85, "below_conduction_band_eV": 0.64}]}, "ground_state": {"method": "r²SCAN+rVV10", "program": "our DFT code", "energy_above_hull_meV_per_atom": 14, "magnetic_order": "none"}, "notes_on_the_results": {"notes": ["VASP then ran HSE06 on four of the defect's structures and on the perfect cell, with the atoms held. Those are the states that were stable in r²SCAN or might become so, and the hybrid hasn't tested any other charge. The valence-band top is the perfect cell's highest level, moved by r²SCAN's step from its k-point to the true top, and the gap of 2.5 eV is HSE06's by our DFT code.", "As the Fermi level rises through the gap, the defect's charge goes from +1 to −1. (+1/−1) lies 1.85 eV above the valence-band top and 0.64 eV below the conduction-band bottom. It takes more than one electron at once (negative U), and there the charge 0 lies 0.60 eV higher by a hydrogen-like estimate.", "Counting from the valence-band top, the study from r²SCAN+rVV10's energies, in the same gap, has (+1/−1) at 1.71 eV.", "At a charge of +1, it has 1 Se at 1.49 Å. At a charge of −1, it has 2 Mg at 2.03 Å and 1 Cd at 2.29 Å.", "HSE06 often makes so wide a gap too narrow, by a few tenths of an eV or, in the widest, by over 2 eV, so levels may lie further from one edge or both than is given, and one just inside the true gap may be missed."]}, "run_times": {"this_property": ["Our DFT code, r²SCAN single point, 2 runs (4 atoms): 3 s (96 k-points) and 7 s (360 k-points) on 4 vCPUs (Intel Xeon).", "Our DFT code, r²SCAN single point with band energies, 3 runs (4 atoms): from 4 s (96 k-points, bands at 3 k-points) to 7 s (96 k-points, bands at 78 k-points) on 4 vCPUs (Intel Xeon), summing to 16 s.", "Our DFT code, HSE06 single point (4 atoms, 108 k-points): 14 s on 16 vCPUs (Intel Xeon).", "Our DFT code, r²SCAN DFPT Γ-point phonons, permittivity and Born charges with their ground state (4 atoms, 150 k-points, 600-point k-mesh for the field's response in a reduced basis): 3.1 min on 4 vCPUs (Intel Xeon).", "pydefect, finite-size charge corrections, 15 runs: 2 s each on 4 vCPUs, summing to 30 s.", "Its runs, timed or not, include those on the perfect crystal, and the semilocal search for the defect's structures."]}}